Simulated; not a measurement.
{"material": "amorphous Hf₇₂Si₂₈ oxynitride with 50% N", "nominal_atomic_percent": {"Hf": 27.69, "N": 30.77, "O": 30.77, "Si": 10.77}, "how_its_cells_were_made": "The learned potential PET-MAD-S 1.6 cooled 6 melts of about 99 atoms (starting temperature 4300 to 4500 K) at 94 to 99 K/ps, with its pressure corrected to DFT's, to 45% of their starting temperature, and then to 300 K in a few ps. VASP, in r²SCAN+rVV10 without spin, then relaxed each glass's atoms and volume at 0 K. Springs kept the hot anions from pairing. So fast a quench leaves more disorder than a real glass has, and the composition may really crystallise or unmix.", "cell": "Number 3 of 6. One cell's values scatter about the glass's.", "atoms_in_the_cell": {"Hf": 27, "N": 30, "O": 29, "Si": 10}, "structure": {"method": "A learned potential's quench, last relaxed in r²SCAN+rVV10 by our DFT code.", "cubic_cell_side_angstrom": 10.67, "positions_angstrom": {"Hf": [[0.47, 2.06, 1.37], [3.34, 1.19, 3.99], [5.73, 0.46, 6.86], [1.2, 7.08, 5.42], [6.22, 2.55, 9.64], [0.19, 1.81, 8.78], [9.99, 2.76, 4.25], [3.99, 8.64, 5.55], [6.06, 7.53, 3.12], [3.38, 3.18, 6.91], [8.89, 5.88, 4.8], [1.71, 0.07, 6.6], [3.88, 8.57, 8.97], [3.31, 0.86, 9.57], [0.39, 9.82, 0.3], [8.02, 2.8, 6.89], [1.38, 6.79, 10.49], [7.03, 2.06, 3.72], [5.91, 4.85, 1.25], [6.91, 7.93, 7.03], [7.98, 10.57, 9.64], [8.84, 7.13, 1.45], [3.29, 8.94, 1.51], [5.71, 0.33, 1.42], [8.97, 4.52, 9.51], [9.4, 10.09, 6.0], [0.86, 9.54, 3.55]], "N": [[7.28, 1.26, 8.24], [2.02, 5.4, 3.56], [0.06, 5.98, 1.19], [4.5, 4.85, 7.41], [1.96, 4.65, 7.38], [10.49, 0.28, 2.06], [9.01, 2.49, 2.47], [3.16, 7.97, 3.72], [5.91, 6.82, 8.69], [0.04, 7.29, 3.72], [10.66, 5.87, 8.85], [3.91, 0.11, 5.61], [2.83, 10.04, 8.19], [9.89, 3.51, 7.78], [10.44, 5.93, 6.19], [8.96, 9.12, 1.13], [8.44, 6.65, 9.89], [7.37, 1.29, 0.31], [3.43, 3.1, 4.86], [9.85, 2.83, 10.54], [7.51, 3.93, 0.31], [0.79, 9.08, 5.73], [6.55, 6.83, 0.97], [3.03, 7.24, 6.65], [1.48, 1.08, 10.54], [10.48, 0.58, 7.21], [7.13, 4.12, 8.26], [7.93, 6.88, 3.25], [4.41, 9.91, 10.54], [7.38, 0.24, 2.78]], "O": [[5.81, 8.0, 5.11], [4.68, 1.87, 8.12], [8.86, 1.38, 5.25], [6.94, 8.89, 9.61], [9.47, 9.7, 3.95], [7.41, 9.88, 6.39], [7.55, 6.33, 6.18], [10.64, 8.19, 9.75], [1.18, 8.62, 1.76], [2.99, 6.52, 9.17], [8.38, 3.82, 5.08], [5.19, 9.13, 7.37], [2.26, 8.65, 10.37], [5.18, 4.49, 10.01], [1.59, 2.83, 2.86], [2.07, 1.92, 7.94], [9.87, 0.17, 9.64], [4.8, 5.89, 2.97], [0.87, 3.47, 5.24], [1.35, 0.71, 4.59], [5.27, 9.13, 2.22], [10.1, 4.73, 3.46], [3.01, 6.71, 1.33], [5.09, 1.36, 3.01], [8.98, 8.24, 7.67], [6.36, 3.61, 2.7], [6.35, 1.99, 5.7], [2.7, 10.56, 2.51], [4.73, 1.85, 0.17]], "Si": [[0.28, 4.9, 7.42], [2.06, 3.78, 4.17], [8.89, 10.25, 2.45], [3.12, 5.86, 7.63], [3.25, 6.44, 2.96], [9.65, 7.28, 8.84], [0.42, 5.88, 2.85], [6.86, 7.3, 10.03], [5.72, 5.13, 8.51], [8.43, 2.62, 0.9]]}}, "density": {"method": "The volume that VASP's r²SCAN+rVV10 gave after the learned potential's quench.", "known_error": "It was 4% from the measured density (root mean square) in 45 oxide glasses and dense films.", "g_per_cm3": 8.18}, "thermal_conductivity": {"method": "Calculated by the harmonic theory of Allen and Feldman, in r²SCAN+rVV10 without spin, by our plane-wave PAW DFT code. That relaxed the cell's atoms again at its volume, to 0.003 eV/Å, and found its force constants by perturbation theory, at 500 eV and Γ. They were interpolated to 4×4×4 wavevectors, with the long-ranged forces of the Born charges. A mode's diffusivity sums its couplings to the others by the heat flux, and we gave that sum's delta function a Gaussian's standard deviation of 1.3 meV, which is four spacings of the lower half of the modes. The modes have Bose–Einstein statistics, and the structure is frozen at every temperature. Anharmonicity, the long free paths of sound waves, any electrons' heat and a film's interfaces are left out.", "known_error": "It usually reads low, and it failed its check on films. For about 55 bulk oxide glasses at room temperature, it gave a median 0.8 of the measured value, and 0.65 to 1.1 for eight in ten. About a quarter of those were measured as diffusivities, which we multiplied by our own heat capacities. For 19 oxide and nitride films the median was 0.8 too, but that range was 0.5 to 1.6, and it predicted the changes between one laboratory's films no better than assuming none. In–Zn and In–Ga–Zn oxides read 0.45 to 0.75, and no oxide of Hf or Zr could be checked. Other temperatures are nearly unchecked, and the cold values can be much lower still, as Si₃N₄'s was at 100 K.", "at_300_k_w_per_m_k": 0.687, "along_x_y_and_z_at_300_k_w_per_m_k": [0.713, 0.653, 0.696], "by_temperature_w_per_m_k": {"100 K": 0.332, "150 K": 0.455, "200 K": 0.553, "250 K": 0.63, "300 K": 0.687, "400 K": 0.764, "500 K": 0.808, "600 K": 0.836}}, "dielectric_response": {"method": "Perturbation theory in r²SCAN+rVV10 by our DFT code, on a shifted 2×2×2 mesh, with the ions' part from the harmonic modes at Γ. One soft mode can dominate that part in a cell.", "known_error": "These weren't themselves checked against measurements. In 356 oxide cells both constants were a median 2% above those of a method in VASP, whose static constant erred by about 25% against measured oxides. That one was 1.6 to 1.8 times too high for five of nine films with much La or Zr, and only 0.4 to 0.6 of the four highest measured constants, those of Nb₂O₅, SrTa₂O₆, LaLuO₃ and a bismuth borate.", "electronic_dielectric_constant": 5.11, "static_dielectric_constant": 19.9, "mean_born_charges_e": {"Hf": 4.66, "N": -2.91, "O": -2.5, "Si": 3.41}}, "run_times": ["r²SCAN+rVV10 relaxation, perturbation theory with a field and Allen–Feldman sums in our DFT code (96 atoms): 715 s on 16 vCPUs (AMD EPYC)."]}